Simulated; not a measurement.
{"formula": "Y2CoGa8", "space_group": "P4/mmm", "property": "phonon-limited electrical resistivity", "method": {"name": "Harmonic phonons and their coupling to the electrons by linear response in r²SCAN, without spin–orbit coupling, and then the Boltzmann equation, whose result our own script scales to the converged plasma energy", "program": "dft", "known_error": "In our tests it gave 0.35 to 1.6 times the measured resistivities of 37 compounds, and typically 0.85 times."}, "notes": ["The mesh of phonons stands for a supercell 11 Å wide. The electrons' smearing of 0.4 eV, with which the phonons were calculated, can hide a weak charge-density wave. For the sums over the Fermi surface, the phonons and their coupling were interpolated onto a much denser mesh.", "The resistivity that is given without an axis is the inverse of the conductivity's mean over directions, the mean free path is a mean too, and the plasma energy a root mean square.", "In our tests on 20 superconductors, λ in r²SCAN was typically 1.5 times the value inferred from experiment.", "The remaining notes are on the crystal's structure and ground state.", "r²SCAN puts the magnetic metals Cr, Fe and Co too low in energy beside many of their compounds, so one that has been made can seem unstable, most of all where that element is among its competing phases."], "caution": "Some of these results are doubtful; see the notes after them.", "structure": {"cell": {"a": 4.206, "c": 11.024}, "sites": [["Y", "2g", 0, 0, 0.3055], ["Co", "1a", 0, 0, 0], ["Ga", "2e", 0, 0.5, 0.5], ["Ga", "2h", 0.5, 0.5, 0.3017], ["Ga", "4i", 0, 0.5, 0.1151]], "relaxed_in": "r²SCAN", "starting_structure": "a calculated one from the Materials Project"}, "values": {"resistivity_300K_microohm_cm": 21, "resistivity_by_axis_300K_microohm_cm": {"a": 17, "c": 51}, "resistivity_rise_300K_percent_per_K": 0.35, "resistivity_77K_microohm_cm": 3.9, "resistivity_of_8nm_wire_along_best_of_three_axes_300K_microohm_cm": 27, "current_weighted_mean_free_path_300K_nm": 6.9, "drude_lifetime_300K_fs": 8.8, "electronic_thermal_conductivity_by_wiedemann_franz_300K_W_per_m_K": 34, "plasma_energy_eV": 5.1, "plasma_energy_by_axis_eV": {"a": 5.8, "c": 3.2}, "root_mean_square_fermi_speed_1e6_m_per_s": 0.73, "states_of_both_spins_at_fermi_level_per_eV_per_atom": 0.33, "electron_phonon_coupling_lambda": 0.45, "transport_electron_phonon_coupling": 0.48, "phonon_energy_below_which_half_of_the_transport_coupling_lies_meV": 12, "phonon_energy_below_which_half_of_the_resistivity_at_77K_lies_meV": 11}, "ground_state": {"method": "r²SCAN", "program": "dft", "energy_above_hull_meV_per_atom": 21, "magnetic_order": "none"}, "notes_on_the_results": {"notes": ["In μΩ cm, the resistivity is 1207 times the transport coupling, λ_tr, over the square of the plasma energy in eV, times 0.97 for how fully 300 K excites the phonons, and times 0.99 for the rest: the current favours the states that scatter least, and the bands change within kT of the Fermi level. The rise with temperature and the value at 77 K are by Ziman's formula, which at 77 K lay 10 to 80% above the full Boltzmann equation in our tests.", "The wire is a square one along a, the best of three directions at right angles, whose walls scatter every electron diffusely. Wires in other directions may differ: in our two tests on cubic metals, they gave up to 7% more in NiAl, and about twice as much in ReO₃.", "The mean free path isn't scaled to the converged plasma energy, and its convergence with the mesh for the Fermi surface wasn't checked. With an eighth of the points on the mesh for the Fermi surface, the resistivity comes out within 1%, and the wire's differs by under 1%. The full mesh's density of states is within 3% of the converged one. The phonons' own mesh wasn't refined. The phonons were calculated directly at none of the wavevectors that would double the primitive cell, so an instability there could be missed."]}, "run_times": {"this_property": ["r²SCAN single point, 2 runs (11 atoms): 8 s (50 k-points) and 16 s (432 k-points) on 4 vCPUs (AMD EPYC).", "r²SCAN relaxation (11 atoms, 196 k-points, 2 steps): 6 s on 16 vCPUs (AMD EPYC).", "r²SCAN DFPT electron–phonon coupling with its ground state, Boltzmann resistivity and Eliashberg equations (11 atoms, 243 k-points, 9-point q-mesh, 4,608-point fine k- and q-mesh): 7.4 min on 60 vCPUs (AMD EPYC).", "Together these used 7.4 vCPU-hours."]}}